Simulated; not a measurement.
{"formula": "RhIrPd", "space_group": "P-3m1", "property": "Bader charges", "method": {"name": "r²SCAN, with Bader's analysis of the density", "program": "our DFT code", "known_error": "In our tests on over 100 crystals, our DFT code's and VASP's mean charges of an element differed by 0.01 e in the median, and by about 0.3 e at most, in perchlorates, where our DFT code's match a calculation with all the electrons."}, "notes": ["A Bader charge is not an oxidation state: in a salt it's usually smaller, and in an alloy it also counts how the atoms share the space.", "Our own script averages the atoms' charges, and gives any maximum of the density on a bond between two like atoms of a non-metal or metalloid to those atoms.", "Electrons between the atoms, as in an electride, count as an atom's unless the density has a maximum there.", "The values leave out spin–orbit coupling."], "values": {"mean_charges_e": {"Rh": 0.06, "Ir": -0.01, "Pd": -0.05}, "mean_basin_volumes_Å3": {"Rh": 13.8, "Ir": 14.3, "Pd": 14.6}}, "structure": {"cell": {"a": 2.719, "c": 13.355}, "sites": [["Rh", "2c", 0, 0, 0.2448], ["Ir", "2d", "1/3", "2/3", 0.0823], ["Pd", "2d", "1/3", "2/3", 0.5864]], "relaxed_in": "r²SCAN", "starting_structure": "a calculated one from the Alexandria database"}, "ground_state": {"method": "r²SCAN", "program": "our DFT code", "energy_above_hull_meV_per_atom": 29, "magnetic_order": "none"}, "run_times": {"this_property": ["Our DFT code, r²SCAN single point with Bader charges (6 atoms, 972 k-points): 11 s on 4 vCPUs (AMD EPYC)."]}}